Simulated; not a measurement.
{"formula": "LaIrSb", "space_group": "I4_1md", "property": "electric field gradients and quadrupole couplings", "method": {"name": "r²SCAN+rVV10", "program": "dft", "known_error": "These runs use's own PAW data, which differ from the ground state's."}, "notes": ["The gradients are for atoms at rest. Vzz is the tensor's principal value of largest size. A coupling is the size of eQVzz/h, for the isotope's tabulated quadrupole moment Q (Stone, IAEA, INDC(NDS)-0833, 2021).", "Spin–orbit coupling is left out, which can move the gradients at and beside Ir and Sb. In our tests it moved some heavy elements' by next to nothing, and Bi's in Bi₂Se₃ by over half."], "caution": "Some of these results are doubtful; see the notes after them.", "structure": {"cell": {"a": 4.266, "c": 16.421}, "sites": [["La", "4a", 0, 0, 0], ["Ir", "4a", 0, 0, 0.4331], ["Sb", "4a", 0, 0, 0.591]], "relaxed_in": "r²SCAN+rVV10", "starting_structure": "a calculated one from the Alexandria database"}, "values": {"sites": {"La": {"Vzz_1e21_V_per_m2": -7.76, "asymmetry": 0.76, "isotope": "139La", "quadrupole_coupling_size_MHz": 38.6, "highest_NQR_line_MHz": 7.77}, "Ir": {"Vzz_1e21_V_per_m2": 35.6, "asymmetry": 0.35, "Vzz_axis": "at right angles to c", "isotope": "191Ir", "quadrupole_coupling_size_MHz": 702, "highest_NQR_line_MHz": 358}, "Sb": {"Vzz_1e21_V_per_m2": -2.19, "asymmetry": 0.94, "isotope": "121Sb", "quadrupole_coupling_size_MHz": 28.7, "highest_NQR_line_MHz": 7.67}}}, "ground_state": {"method": "r²SCAN+rVV10", "program": "dft", "energy_above_hull_meV_per_atom": 69, "magnetic_order": "none"}, "notes_on_the_results": {"notes": ["By Löwdin's projections in the DFT code, Ir's d orbitals hold 8.25 electrons, and dxy + dx²−y² − (dxz + dyz)/2 − dz² is −0.17, with z along the axis of Vzz. These counts move charge from anions to cations, so they compare only between sites with like neighbours, and to about 0.03 electron. A positive imbalance makes Vzz more positive, but uneven p orbitals, which aren't counted, often outweigh it.", "The gradient at Ir is less sure than the known error says.", "At La and Sb, a coarser mesh of k-points may change the gradient by up to a quarter, or by 0.04 × 10²¹ V/m² where it is small.", "Where the asymmetry is near 1, Vzz's sign and axis say little.", "The remaining notes are on the crystal's structure and ground state.", "Another structure of this formula, one from the Materials Project in space group Pnma, lies 35 meV per atom below the crystal."]}, "run_times": {"this_property": ["r²SCAN+rVV10 single point with electric field gradients (6 atoms, 2,700 k-points): 2.5 min on 4 vCPUs (Intel Xeon).", "r²SCAN+rVV10 single point with electric field gradients on a coarser k-mesh as a check (6 atoms, 1,600 k-points): 88 s on 4 vCPUs (Intel Xeon).", "r²SCAN+rVV10 single point (6 atoms, 576 k-points): 51 s on 4 vCPUs (Intel Xeon).", "Together these used 19 vCPU-minutes."]}}